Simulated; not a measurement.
{"formula": "TlReOBr4", "space_group": "C2/m", "property": "band gap", "method": {"name": "HSE06, without phonons or spin–orbit coupling", "program": "dft", "known_error": "In our tests HSE06 left no gap in two magnets that are measured to have one of about 1 eV or more."}, "notes": ["The calculation keeps the crystal's symmetry, so it could miss a gap that needs orbitals or charges to order, or atoms to pair.", "Spin–orbit coupling, which is left out, can open a gap in a partly filled 4d or 5d shell.", "An atomic sphere holds only a third to three quarters of a 4d or 5d ion's spin.", "The remaining notes are on the crystal's structure and ground state.", "A non-collinear magnetic order, of which none was calculated, may be lower.", "Without a U, r²SCAN+rVV10 can turn an insulating oxide or halide with moments into a metal.", "The magnetic orders were compared without spin–orbit coupling, which is strong on Re, and can change which is lowest.", "r²SCAN+rVV10 can give a metal moments that are too large, or that the real one lacks, and can choose the wrong order."], "structure": {"cell": {"a": 13.034, "b": 3.751, "c": 7.758, "beta": 108.13}, "sites": [["Tl", "2a", 0, 0, 0], ["Re", "2d", 0, 0.5, 0.5], ["O", "2c", 0, 0, 0.5], ["Br", "4i", 0.3533, 0, 0.1988], ["Br", "4i", 0.3602, 0, 0.659]], "relaxed_in": "r²SCAN+rVV10", "starting_structure": "a calculated one, made by putting other elements into a structure from the Materials Project or the Crystallography Open Database and relaxing it with the learned potential PET-OMat"}, "values": {"band_gap_eV": 0.0, "sizes_of_the_largest_moments_within_atomic_spheres_μB": {"Re": 0.81}}, "ground_state": {"method": "r²SCAN+rVV10", "program": "dft", "energy_above_hull_meV_per_atom": 11, "band_gap_eV": 0.0, "band_gap_with_spin_orbit_eV": 0.0, "magnetic_order": "antiferromagnetic"}, "run_times": {"this_property": ["HSE06 single point with band energies (14 atoms, 48 k-points, bands at 8 k-points, spin-polarised): 1.9 min on 16 vCPUs (Intel Xeon).", "HSE06 single point with band energies (14 atoms, 48 k-points, bands at 8 k-points, spin-polarised): 73 s on 32 vCPUs (Intel Xeon).", "PBEsol+U single point, 2 runs (14 atoms, 12 k-points, spin-polarised): 10 to 12 s each on 4 vCPUs (Intel Xeon).", "PBEsol+U search for the lowest filling of the orbitals (14 atoms, 12 k-points, spin-polarised, light settings): 19 s on 4 vCPUs (Intel Xeon).", "Together these used 72 vCPU-minutes."]}}